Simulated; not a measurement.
{"formula": "CdZnSe2", "space_group": "Pmn2_1", "property": "spin–orbit splittings at the band edges", "method": {"name": "r²SCAN with spin–orbit coupling", "program": "dft", "known_error": "In our tests on 11 semiconductors with no atom heavier than tellurium, r²SCAN's split-off energies were typically 5% under the measured ones (in Carrier and Wei, arXiv:cond-mat/0403409), while its gaps are usually too narrow, and its spin splittings have had only one test against measurement (Sakano et al., arXiv:1205.3005)."}, "notes": ["The bands, and so the gap, were made self-consistent with spin–orbit coupling, with no atom moved.", "The remaining notes are on the crystal's structure and ground state.", "The gap in r²SCAN+rVV10 is typically 20 to 30% too narrow, by our tests."], "structure": {"cell": {"a": 4.119, "b": 7.26, "c": 6.751}, "sites": [["Cd", "2a", 0, 0.0935, 0], ["Zn", "2a", 0, 0.4228, 0.4973], ["Se", "2a", 0, 0.1042, 0.6106], ["Se", "2a", 0, 0.4351, 0.1325]], "relaxed_in": "r²SCAN+rVV10", "starting_structure": "a calculated one from the Alexandria database"}, "values": {"r²SCAN_gap_without_the_coupling_eV": 1.37, "r²SCAN_gap_with_the_coupling_eV": 1.3, "valence_top_at": "Γ", "conduction_bottom_at": "Γ", "valence_split_off_energy_eV": 0.36, "valence_spin_splitting_meV": 0, "valence_spin_splitting_coefficient_α_eV_Å": 0.11, "conduction_spin_splitting_meV": 0, "conduction_spin_splitting_coefficient_α_eV_Å": "under 0.05"}, "measured": ["Measured on ZnCdSe2 (alloy, F-43m): band gap 2.1 eV (experimental value quoted from Adachi's 2009 compilation)."], "ground_state": {"method": "r²SCAN+rVV10", "program": "dft", "energy_above_hull_meV_per_atom": 17, "magnetic_order": "none"}, "notes_on_the_results": {"notes": ["Without the coupling, the valence edge at Γ has three levels within 184 meV. With it, the second pair of levels there lies 123 meV lower than the first, and the third 440 meV lower. That fits one threefold level which the crystal field has split, with a split-off energy of 356 meV, though the levels' orbitals weren't examined.", "Without the coupling, the conduction edge isn't a threefold level that lies clear of the other bands, so it gets no split-off energy.", "Spins at the valence edge: the band's two branches lie within 1 meV of each other. Near Γ they part by 2αk, with a linear coefficient α of 0.11 eV Å along [1 0 0] and next to nothing across it. The spins keep mostly to one axis, along [0 1 0]. Their component along it makes up 100% of their squared length, with each direction of k weighted by its splitting squared. By the same measure, Rashba's pattern makes up 56%.", "Spins at the conduction edge: the band's two branches lie within 1 meV of each other. Near Γ they have no splitting that is linear in k, or one with a coefficient under 0.05 eV Å.", "The remaining notes are on the crystal's structure and ground state.", "Another structure of this formula, one built by analogy in space group I-42d, lies 13 meV per atom below the crystal."]}, "run_times": {"this_property": ["r²SCAN single point, 2 runs (8 atoms): 6 s (54 k-points) and 13 s (180 k-points) on 4 vCPUs (AMD EPYC).", "r²SCAN single point with band energies, 2 runs (8 atoms, 54 k-points): 7 s (bands at 4 k-points) and 13 s (bands at 78 k-points) on 4 vCPUs (AMD EPYC).", "r²SCAN+SOC single point with band energies (8 atoms, 54 k-points, with a search for the band edges over many further k-points): 30 s on 16 vCPUs (AMD EPYC).", "Together these used 11 vCPU-minutes."]}}